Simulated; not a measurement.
{"formula": "Cu(BF4)F", "space_group": "P4/n", "property": "Bader charges", "method": {"name": "r²SCAN+U (U = 3 eV on Cu), with Bader's analysis of the density", "program": "our DFT code", "known_error": "In our tests on over 100 crystals, our DFT code's and VASP's mean charges of an element differed by 0.01 e in the median, and by about 0.3 e at most, in perchlorates, where our DFT code's match a calculation with all the electrons."}, "notes": ["Sites are numbered by element in the order of the structure's list, and are given only where an element's atoms differ by 0.05 e or more.", "A Bader charge is not an oxidation state: in a salt it's usually smaller, and in an alloy it also counts how the atoms share the space.", "Our own script averages the atoms' charges, and gives any maximum of the density on a bond between two like atoms of a non-metal or metalloid to those atoms.", "The remaining notes are on the crystal's structure and ground state.", "In our tests on five chlorides and bromides, the gap in r²SCAN with a U was up to 1.5 eV too narrow. We have tested no fluoride, whose gap may be several eV too narrow.", "r²SCAN+U can choose the wrong magnetic order, or give one to a crystal that really has none."], "values": {"mean_charges_e": {"Cu": 1.53, "B": 2.52, "F": -0.81}, "charges_of_unlike_sites_e": {"F1": -0.72, "F2": -0.83}, "mean_basin_volumes_Å3": {"Cu": 8.9, "B": 1.0, "F": 13.2}}, "structure": {"origin_choice": 2, "cell": {"a": 6.358, "c": 3.749}, "sites": [["Cu", "2c", 0.25, 0.25, 0.1995], ["B", "2a", 0.25, 0.75, 0], ["F", "2c", 0.25, 0.25, 0.6999], ["F", "8g", 0.0782, 0.69, 0.7889]], "relaxed_in": "r²SCAN+U (U = 3 eV on Cu)", "starting_structure": "a guess, made by putting other elements into another crystal's structure, and relaxing or resizing it with learned potentials"}, "ground_state": {"method": "r²SCAN+U", "program": "our DFT code", "energy_above_hull_meV_per_atom": 11, "magnetic_order": "antiferromagnetic"}, "notes_on_the_results": {"notes": ["The remaining notes are on the crystal's structure and ground state.", "The crystal lies 11 meV per atom above another structure of this formula, one from Alexandria in space group C2/c."]}, "run_times": {"this_property": ["Our DFT code, r²SCAN+U single point with Bader charges (28 atoms, 5×5×5 k-mesh, spin-polarised): 36 s on 16 vCPUs (AMD EPYC)."]}}